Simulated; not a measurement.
{"formula": "RbReCl4", "space_group": "Cmcm", "property": "electric field gradients and quadrupole couplings", "method": {"name": "r²SCAN+rVV10", "program": "dft", "known_error": "In our tests on 74 crystals, 83 quadrupole couplings of various elements lay typically 10% from the measured ones, and within 25% four times in five, though small ones can be far off."}, "notes": ["The gradients are for atoms at rest. Vzz is the tensor's principal value of largest size. A coupling is the size of eQVzz/h, for the isotope's tabulated quadrupole moment Q (Stone, IAEA, INDC(NDS)-0833, 2021). A site's number counts its element's sites in the structure's order. The gradients are calculated with harder PAW data than usual, which can change the gradients at elements other than Re by about a tenth.", "Spin–orbit coupling is left out, which can move the gradients at and beside Re. In our tests it moved some heavy elements' by next to nothing, and Bi's in Bi₂Se₃ by over half.", "The remaining notes are on the crystal's structure and ground state.", "The gap of a halide in r²SCAN+rVV10 is typically 25 to 35% too narrow, by our tests."], "structure": {"cell": {"a": 10.386, "b": 14.893, "c": 11.979}, "sites": [["Rb", "4c", 0, 0.2451, 0.25], ["Rb", "8e", 0.2465, 0, 0], ["Re", "4c", 0, 0.8515, 0.25], ["Re", "8f", 0, 0.2902, 0.6486], ["Cl", "4c", 0, 0.0263, 0.25], ["Cl", "4c", 0, 0.5695, 0.25], ["Cl", "8f", 0, 0.1488, 0.5474], ["Cl", "8f", 0, 0.3766, 0.0384], ["Cl", "8g", 0.2194, 0.8819, 0.25], ["Cl", "16h", 0.2184, 0.3053, 0.6198]], "relaxed_in": "r²SCAN+rVV10", "starting_structure": "a calculated one from the Materials Project"}, "values": {"sites": {"Rb1": {"Vzz_1e21_V_per_m2": 0.57, "asymmetry": 0.68, "isotope": "87Rb", "quadrupole_coupling_size_MHz": 1.83, "highest_NQR_line_MHz": 0.985}, "Rb2": {"Vzz_1e21_V_per_m2": -2.87, "asymmetry": 0.52, "isotope": "87Rb", "quadrupole_coupling_size_MHz": 9.26, "highest_NQR_line_MHz": 4.83}, "Re1": {"Vzz_1e21_V_per_m2": 14.5, "asymmetry": 0.68, "Vzz_axis": "along c (towards a neighbouring Cl)", "isotope": "187Re", "quadrupole_coupling_size_MHz": 682, "highest_NQR_line_MHz": 190}, "Re2": {"Vzz_1e21_V_per_m2": 16.8, "asymmetry": 0.56, "Vzz_axis": "towards a neighbouring Cl", "isotope": "187Re", "quadrupole_coupling_size_MHz": 787, "highest_NQR_line_MHz": 224}, "Cl1": {"Vzz_1e21_V_per_m2": 12.6, "asymmetry": 0.53, "isotope": "35Cl", "quadrupole_coupling_size_MHz": 24.8, "highest_NQR_line_MHz": 13.0}, "Cl2": {"Vzz_1e21_V_per_m2": -20.0, "asymmetry": 0.62, "isotope": "35Cl", "quadrupole_coupling_size_MHz": 39.5, "highest_NQR_line_MHz": 21.0}, "Cl3": {"Vzz_1e21_V_per_m2": -18.6, "asymmetry": 0.66, "isotope": "35Cl", "quadrupole_coupling_size_MHz": 36.8, "highest_NQR_line_MHz": 19.7}, "Cl4": {"Vzz_1e21_V_per_m2": 13.2, "asymmetry": 0.29, "isotope": "35Cl", "quadrupole_coupling_size_MHz": 26.0, "highest_NQR_line_MHz": 13.2}, "Cl5": {"Vzz_1e21_V_per_m2": 16.2, "asymmetry": 0.28, "isotope": "35Cl", "quadrupole_coupling_size_MHz": 32.0, "highest_NQR_line_MHz": 16.2}, "Cl6": {"Vzz_1e21_V_per_m2": 16.0, "asymmetry": 0.27, "isotope": "35Cl", "quadrupole_coupling_size_MHz": 31.6, "highest_NQR_line_MHz": 16.0}}}, "ground_state": {"method": "r²SCAN+rVV10", "program": "dft", "energy_above_hull_meV_per_atom": 46, "magnetic_order": "none"}, "notes_on_the_results": {"notes": ["By Löwdin's projections, Re1's d orbitals hold 5.54 electrons, and dxy + dx²−y² − (dxz + dyz)/2 − dz² is −0.06, with z along the axis of Vzz; Re2's d orbitals hold 5.53 electrons, and dxy + dx²−y² − (dxz + dyz)/2 − dz² is −0.04, with z along the axis of Vzz. These counts move charge from anions to cations, so they compare only between sites with like neighbours, and to about 0.03 electron. A positive imbalance makes Vzz more positive, but uneven p orbitals, which aren't counted, often outweigh it."]}, "run_times": {"this_property": ["r²SCAN+rVV10 single point with electric field gradients (36 atoms, 48 k-points, 800 eV cutoff): 1.9 min on 16 vCPUs (AMD EPYC).", "r²SCAN+rVV10 single point (36 atoms, 48 k-points): 32 s on 16 vCPUs (AMD EPYC).", "Together these used 38 vCPU-minutes."]}}